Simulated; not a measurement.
{"formula": "La3Ru4Sn13", "space_group": "Pm-3n", "property": "relaxed structure and formation energy", "method": {"name": "r²SCAN", "program": "dft", "known_error": "On alloys and other crystals with few anions or none in our tests, it missed measured formation enthalpies by 0.05 eV per atom and volumes by 1.5% on average. Its competing phases and elements may have used any of our builds. Put on one zero, their energies agreed within 0.13 meV per atom in nine of ten, but about one magnetic run in fifty ended in another state."}, "notes": ["A learned potential took the relaxation's first steps, and DFT finished it. No distortion of lower symmetry was looked for, except any that an order of spins or orbitals brings, so the crystal may be unstable against one.", "The values with spin–orbit coupling rest on a further run, with no atom moved. All the others leave it out.", "The hull is built from a list of measured and predicted phases of these elements, in the same method. Most of those were relaxed by a learned potential and then loosely by DFT, which in a few left the potential's cell as it was.", "In our tests the cohesive energies of 22 transition metals missed by 0.4 eV per atom on average, and a compound carries its elements' errors in proportion.", "The states at the Fermi level are averaged over about 0.1 eV.", "A label such as Sn1 counts that element's sites, in the structure's order.", "The formation energy is relative to double hcp La, hcp Ru and grey Sn.", "Our list of phases has no other structure of this formula, so none was compared.", "r²SCAN puts grey tin, the reference for Sn, about 0.1 eV per atom too far below white tin, the metal (against the real difference in Mehl et al., arXiv:2010.07168). So a metal's formation energy can be about 0.1 eV too high for each Sn atom, as our fit to measured intermetallics also finds, with a wide scatter. That changes its energy above the hull only where elemental Sn is a competing phase."], "structure": {"cell": {"a": 9.832}, "sites": [["La", "6c", 0.25, 0, 0.5], ["Ru", "8e", 0.25, 0.25, 0.25], ["Sn", "2a", 0, 0, 0], ["Sn", "24k", 0, 0.1546, 0.2987]], "relaxed_in": "r²SCAN", "before_relaxation": {"source": "a calculated one from the Materials Project", "space_group": "Pm-3n", "cell": {"a": 9.837}, "sites": [["La", "6c", 0.25, 0, 0.5], ["Ru", "8e", 0.25, 0.25, 0.25], ["Sn", "2a", 0, 0, 0], ["Sn", "24k", 0, 0.1544, 0.2987]]}}, "values": {"formation_energy_eV_per_atom": -0.454, "energy_above_hull_meV_per_atom": 0, "cohesive_energy_eV_per_atom": 4.42, "band_gap_eV": 0.0, "states_at_fermi_level_per_eV_per_atom": 0.43, "unenhanced_sommerfeld_coefficient_mJ_per_K2_per_mol_of_atoms": 1.0, "density_g_per_cm3": 8.26, "volume_Å3_per_atom": 23.76, "magnetic_order": "none", "formation_energy_with_spin_orbit_eV_per_atom": -0.454, "band_gap_with_spin_orbit_eV": 0.0, "states_at_fermi_level_with_spin_orbit_per_eV_per_atom": 0.43, "dimensions_of_bonding": 3, "is_polar": false, "nearest_neighbours_Å": {"Ru–Sn": 2.67, "Sn–Sn": 3.04, "La–Sn": 3.43}, "neighbours": {"La": "12 Sn (4 at 3.43 and 8 at 3.50 Å) and 4 Ru at 3.48 Å", "Ru": "6 Sn at 2.67 Å and 3 La at 3.48 Å", "Sn1": "12 Sn at 3.31 Å [icosahedron]", "Sn2": "2 Ru at 2.67 Å (134° apart), 4 Sn (1 at 3.04, 1 at 3.31 and 2 at 3.37 Å) and 3 La (1 at 3.43 and 2 at 3.50 Å)"}, "lowest_mixture_of_other_formulas": [{"formula": "LaRuSn3", "space_group": "Pm-3n", "share_of_atoms": 0.75, "formation_energy_eV_per_atom": -0.564, "structure_is_from": "the Materials Project"}, {"formula": "Ru3Sn7", "space_group": "Im-3m", "share_of_atoms": 0.167, "formation_energy_eV_per_atom": -0.166, "structure_is_from": "the Materials Project"}, {"formula": "Sn", "share_of_atoms": 0.083}], "energy_above_that_mixture_meV_per_atom": -3}, "notes_on_the_results": {"notes": ["The relaxed crystal is itself among the listed phases, one from the Materials Project, and the Materials Project or the COD lists a sample in its space group.", "No lower state came from starting with parallel or opposed spins."]}, "run_times": {"relaxation_and_ground_state": ["The learned potential PET-MAD, first guess at the structure, which DFT may not use (40 atoms): 10 s on 4 vCPUs (AMD EPYC).", "r²SCAN single point, 9 runs (spin-polarised): from 15 s (40 atoms, 3×3×3 k-mesh) to 43 s (80 atoms, 16 k-points, light settings) on 16 vCPUs (AMD EPYC), summing to 3.6 min.", "r²SCAN single point (40 atoms, 32 k-points, light settings): 25 s on 4 vCPUs (AMD EPYC).", "r²SCAN relaxation, 2 runs (40 atoms): 22 s (5×5×5 k-mesh, 2 steps) and 26 s (54 k-points, 5 steps) on 16 vCPUs (AMD EPYC).", "r²SCAN single point with band energies (40 atoms, 54 k-points, bands at 19 k-points): 29 s on 16 vCPUs (AMD EPYC).", "r²SCAN single point with density of states (40 atoms, 3×3×3 k-mesh, 6×6×6 k-mesh for the density of states): 21 s on 16 vCPUs (AMD EPYC).", "r²SCAN+SOC single point with density of states (40 atoms, 3×3×3 k-mesh, 6×6×6 k-mesh for the density of states): 79 s on 16 vCPUs (AMD EPYC).", "Together these used 1.8 vCPU-hours."]}}